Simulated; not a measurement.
{"formula": "Co3SnN", "space_group": "Fd-3m", "property": "relaxed structure and formation energy", "method": {"name": "r²SCAN", "program": "dft", "known_error": "On magnetic metals in our tests, it missed measured formation enthalpies by 0.08 eV per atom and volumes by 2% on average. Its competing phases and elements may have used any of our builds. Put on one zero, their energies agreed within 0.13 meV per atom in nine of ten, but about one magnetic run in fifty ended in another state."}, "notes": ["A learned potential took the relaxation's first steps, and DFT finished it. No distortion of lower symmetry was looked for, except any that an order of spins or orbitals brings, so the crystal may be unstable against one.", "The values with spin–orbit coupling rest on a further run, with no atom moved and the spins started along c. All the others leave it out.", "The hull is built from a list of measured and predicted phases of these elements, in the same method. Most of those were relaxed by a learned potential and then loosely by DFT, which in a few left the potential's cell as it was.", "In our tests the cohesive energies of 22 transition metals missed by 0.4 eV per atom on average, and a compound carries its elements' errors in proportion.", "The states at the Fermi level are averaged over about 0.1 eV.", "Our list of phases has no other structure of this formula, so none was compared.", "A non-collinear magnetic order, of which none was calculated, may be lower.", "r²SCAN can give a metal moments that are too large, or that the real one lacks, and can choose the wrong order.", "r²SCAN puts the magnetic metals Cr, Fe and Co too low in energy beside many of their compounds, so this crystal's energy above the hull may be too high."], "caution": "Some of these results are doubtful; see the notes after them.", "values": {"formation_energy_eV_per_atom": 0.039, "energy_above_hull_meV_per_atom": 42, "cohesive_energy_eV_per_atom": 4.41, "band_gap_eV": 0.0, "states_at_fermi_level_per_eV_per_atom": 0.38, "unenhanced_sommerfeld_coefficient_mJ_per_K2_per_mol_of_atoms": 0.89, "density_g_per_cm3": 8.31, "volume_Å3_per_atom": 12.37, "magnetic_order": "antiferromagnetic", "kind_of_order_is_decided_in_this_method": true, "net_moment_μB_per_formula_unit": 0.0, "formation_energy_with_spin_orbit_eV_per_atom": 0.039, "band_gap_with_spin_orbit_eV": 0.0, "dimensions_of_bonding": 3, "is_polar": false, "nearest_neighbours_Å": {"Co–N": 1.87, "Co–Sn": 2.56}, "neighbours": {"Co": "2 N at 1.87 Å (140° apart), 2 Sn at 2.56 Å and 8 Co (4 at 2.64 and 4 at 2.66 Å)", "Sn": "6 Co at 2.56 Å", "N": "6 Co at 1.87 Å [NCo₆ octahedron]"}, "shortest_distances_of_other_pairs_Å": {"Sn–Sn": 3.52}, "lowest_mixture_of_other_formulas": [{"formula": "Co", "share_of_atoms": 0.6}, {"formula": "N2", "space_group": "Pa-3", "share_of_atoms": 0.2, "formation_energy_eV_per_atom": -0.016, "structure_is_from": "the Materials Project"}, {"formula": "Sn", "share_of_atoms": 0.2}], "energy_above_that_mixture_meV_per_atom": 42}, "structure": {"origin_choice": 2, "cell": {"a": 9.965}, "sites": [["Co", "48f", 0.4364, 0.125, 0.125], ["Sn", "16c", 0, 0, 0], ["N", "16d", 0.5, 0.5, 0.5]], "relaxed_in": "r²SCAN", "before_relaxation": {"source": "a calculated one from the Open Quantum Materials Database", "space_group": "Fd-3m", "origin_choice": 2, "cell": {"a": 9.982}, "sites": [["Co", "48f", 0.4347, 0.125, 0.125], ["Sn", "16c", 0, 0, 0], ["N", "16d", 0.5, 0.5, 0.5]]}}, "notes_on_the_results": {"notes": ["The formation energy is relative to ferromagnetic fcc Co (lower in r²SCAN than its usual form), grey Sn and N₂ molecules.", "The relaxed crystal is itself among the listed phases, one from OQMD.", "In its magnetic order, a distortion strains the crystal by up to 0.3% and shifts atoms by up to 0.01 Å, which is averaged out in the structure that is given."]}, "run_times": {"relaxation_and_ground_state": ["The learned potential PET-OMat, first guess at the structure, which DFT may not use (20 atoms): 10 s on 4 vCPUs (AMD EPYC).", "r²SCAN single point, 4 runs (20 atoms): from 22 s (6×6×6 k-mesh, light settings) to 98 s (6×6×6 k-mesh, spin-polarised, light settings) on 4 vCPUs (Intel Xeon), summing to 3.2 min.", "r²SCAN single point, 32 runs (spin-polarised): from 8 s (20 atoms, 7×7×7 k-mesh) to 3.5 min (20 atoms, 6×6×6 k-mesh, light settings) on 16 vCPUs, summing to 26 min.", "r²SCAN relaxation, 10 runs (20 atoms, spin-polarised): from 16 s (6×6×6 k-mesh, 6 steps) to 6.7 min (6×6×6 k-mesh, 7 steps) on 16 vCPUs, summing to 23 min.", "r²SCAN single point, with its SCF unconverged (20 atoms, 6×6×6 k-mesh, spin-polarised, light settings): 5.5 min on 16 vCPUs (AMD EPYC).", "r²SCAN single point (20 atoms, 6×6×6 k-mesh, spin-polarised, light settings): 6.8 min on 32 vCPUs (Intel Xeon).", "r²SCAN single point with band energies (20 atoms, 7×7×7 k-mesh, bands at 149 k-points, spin-polarised): 68 s on 16 vCPUs (AMD EPYC).", "r²SCAN single point with density of states (20 atoms, 4×4×4 k-mesh, 8×8×8 k-mesh for the density of states, spin-polarised): 49 s on 16 vCPUs (Intel Xeon).", "r²SCAN+SOC single point with density of states (20 atoms, 4×4×4 k-mesh, 8×8×8 k-mesh for the density of states): 4.4 min on 16 vCPUs (Intel Xeon).", "Together these used 20 vCPU-hours."]}}